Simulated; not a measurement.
{"formula": "RbIO2F2", "space_group": "Pca2_1", "property": "electric field gradients and quadrupole couplings", "method": {"name": "r²SCAN", "program": "dft", "known_error": "In our tests on 74 crystals, 83 quadrupole couplings of various elements lay typically 10% from the measured ones, and within 25% four times in five, though small ones can be far off."}, "notes": ["The gradients are for atoms at rest. Vzz is the tensor's principal value of largest size. A coupling is the size of eQVzz/h, for the isotope's tabulated quadrupole moment Q (Stone, IAEA, INDC(NDS)-0833, 2021). A site's number counts its element's sites in the structure's order.", "Spin–orbit coupling is left out, which can move the gradients at and beside I. In our tests it moved some heavy elements' by next to nothing, and Bi's in Bi₂Se₃ by over half.", "The remaining notes are on the crystal's structure and ground state.", "The gap of a halide in r²SCAN is typically 25 to 35% too narrow, by our tests.", "With spin–orbit coupling a gap in r²SCAN is usually too narrow, so it needn't be nearer the real one than the gap without."], "caution": "Some of these results are doubtful; see the notes after them.", "values": {"sites": {"Rb": {"Vzz_1e21_V_per_m2": -2.05, "asymmetry": 0.87, "isotope": "87Rb", "quadrupole_coupling_size_MHz": 6.63, "highest_NQR_line_MHz": 3.71}, "I": {"Vzz_1e21_V_per_m2": -68.0, "asymmetry": 0.89, "Vzz_axis": "at 49° to its shortest bond (to O)", "isotope": "127I", "quadrupole_coupling_size_MHz": 1131, "highest_NQR_line_MHz": 304}, "O1": {"Vzz_1e21_V_per_m2": 14.8, "asymmetry": 0.09, "isotope": "17O", "quadrupole_coupling_size_MHz": 9.14, "highest_NQR_line_MHz": 2.74}, "O2": {"Vzz_1e21_V_per_m2": 14.6, "asymmetry": 0.11, "isotope": "17O", "quadrupole_coupling_size_MHz": 9.05, "highest_NQR_line_MHz": 2.71}, "F1": {"Vzz_1e21_V_per_m2": 12.1, "asymmetry": 0.09}, "F2": {"Vzz_1e21_V_per_m2": 13.4, "asymmetry": 0.1}}}, "structure": {"cell": {"a": 8.529, "b": 6.189, "c": 8.615}, "sites": [["Rb", "4a", 0.2096, 0.0343, 0], ["I", "4a", 0.0046, 0.4452, 0.2792], ["O", "4a", 0.034, 0.6335, 0.9747], ["O", "4a", 0.2028, 0.3569, 0.2571], ["F", "4a", 0.0692, 0.852, 0.7052], ["F", "4a", 0.0725, 0.7412, 0.3491]], "relaxed_in": "r²SCAN", "starting_structure": "a calculated one from the Materials Project"}, "ground_state": {"method": "r²SCAN", "program": "dft", "energy_above_hull_meV_per_atom": 0, "magnetic_order": "none"}, "notes_on_the_results": {"notes": ["By Löwdin's projections, I's p orbital along the axis of Vzz holds 1.11 electrons, and the two across it 0.80 each on average. These counts move charge from anions to cations, so they compare only between sites with like neighbours, and to about 0.03 electron. In our tests such counts followed large changes of a gradient, but not always those of about 10%.", "Where the asymmetry is near 1, Vzz's sign and axis say little."]}, "run_times": {"this_property": ["r²SCAN single point with electric field gradients (24 atoms, 90 k-points): 12 s on 16 vCPUs (AMD EPYC).", "r²SCAN single point (24 atoms, 90 k-points): 21 s on 16 vCPUs (AMD EPYC).", "Together these used 8.8 vCPU-minutes."]}}